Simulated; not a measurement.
{"formula": "C20H11Cl2F3N4", "space_group": "P-1", "property": "orbital make-up of the electronic states", "method": {"name": "r²SCAN+rVV10, with Löwdin's projections of the states", "program": "our DFT code", "known_error": "In our tests on 61 crystals, our DFT code and VASP agreed within 0.05 eV on a centre and 1 point on a share nine times in ten, but another choice of orbitals often changes a share by 10 to 60% of itself, and typically moves a centre by 0.1 eV, or by 0.3 for an early metal's d and 0.7 for a metal's p."}, "notes": ["Our DFT code projects the states on free atoms' orbitals, made orthogonal by Löwdin's method, and our own script averages over energy, so counts and shares are approximate.", "A shell's centre is the mean energy of the middle 80% of its filled states, over all its element's atoms, and its marks are the means around their 10% and 90% points. Its count includes its share of the bonds, so a formally empty shell has one too.", "What a shell has below the lowest energy that is counted, as in the 2s bands of N, O and F, is left out, so its count can be short.", "Energies are from the valence-band top, and states are counted down to −12 eV. A shell may have gaps between its marks, so its centre is a mean and needn't be a level. Weight in a distant band can pull a mark far out, and the centre too.", "The shares of the highest filled and the lowest empty state are means over any states that are degenerate with them. Those within 0.3 eV can differ, since a flatter band nearby can outweigh that state.", "The rest of the states lies in shells that aren't named, such as most elements' outer s, or in no orbital, as between the atoms.", "The remaining notes are on the crystal's structure and ground state.", "In a crystal of molecules, the gap in r²SCAN+rVV10 was typically 35 to 45% narrower than by G₀W₀ in our tests."], "structure": {"cell": {"a": 7.315, "b": 9.392, "c": 13.695, "alpha": 85.44, "beta": 87.66, "gamma": 82.59}, "sites": [["C", "2i", 0.009, 0.2087, 0.2409], ["C", "2i", 0.0801, 0.9169, 0.7492], ["C", "2i", 0.0851, 0.0177, 0.8191], ["C", "2i", 0.1789, 0.1242, 0.7713], ["C", "2i", 0.2016, 0.2663, 0.5464], ["C", "2i", 0.2024, 0.2939, 0.8799], ["C", "2i", 0.2294, 0.4698, 0.9963], ["C", "2i", 0.2437, 0.4309, 0.9029], ["C", "2i", 0.2616, 0.62, 0.1313], ["C", "2i", 0.278, 0.3436, 0.4683], ["C", "2i", 0.2698, 0.6041, 0.03], ["C", "2i", 0.3085, 0.1582, 0.6022], ["C", "2i", 0.3017, 0.7457, 0.1675], ["C", "2i", 0.3178, 0.7188, 0.9661], ["C", "2i", 0.3493, 0.8584, 0.1035], ["C", "2i", 0.3568, 0.8446, 1.0028], ["C", "2i", 0.4654, 0.3131, 0.4472], ["C", "2i", 0.424, 0.793, 0.4984], ["C", "2i", 0.4966, 0.1307, 0.5794], ["C", "2i", 0.4518, 0.6057, 0.6389], ["H", "2i", 0.0245, 0.0152, 0.8919], ["H", "2i", 0.1531, 0.2234, 0.9405], ["H", "2i", 0.1852, 0.3931, 0.0534], ["H", "2i", 0.1918, 0.4248, 0.4249], ["H", "2i", 0.2233, 0.532, 0.1808], ["H", "2i", 0.289, 0.5006, 0.8423], ["H", "2i", 0.2958, 0.7564, 0.2458], ["H", "2i", 0.2795, 0.8188, 0.5175], ["H", "2i", 0.3251, 0.7095, 0.8876], ["H", "2i", 0.3793, 0.9569, 0.1324], ["H", "2i", 0.3923, 0.9327, 0.9525], ["N", "2i", 0.087, 0.3088, 0.2314], ["N", "2i", 0.1645, 0.9539, 0.6637], ["N", "2i", 0.2242, 0.0788, 0.6794], ["N", "2i", 0.2244, 0.2542, 0.7913], ["Cl", "2i", 0.0293, 0.6963, 0.4237], ["Cl", "2i", 0.3679, 1.0003, 0.3514], ["F", "2i", 0.2723, 0.5969, 0.6283], ["F", "2i", 0.4619, 0.5297, 0.3473], ["F", "2i", 0.4657, 0.669, 0.7231]], "relaxed_in": "r²SCAN+rVV10", "starting_structure": "a measured one from the Crystallography Open Database"}, "values": {"filled_shells": {"C 2p": {"electrons_per_atom": 2.6, "centre_eV": -5.35, "lower_mark_eV": -9.8, "upper_mark_eV": -1.5}, "H 1s": {"electrons_per_atom": 0.7, "centre_eV": -6.21, "lower_mark_eV": -9.8, "upper_mark_eV": -3.2}, "N 2p": {"electrons_per_atom": 3.2, "centre_eV": -4.31, "lower_mark_eV": -9.0, "upper_mark_eV": -1.3}, "Cl 3p": {"electrons_per_atom": 5.0, "centre_eV": -3.94, "lower_mark_eV": -7.2, "upper_mark_eV": -2.1}, "F 2p": {"electrons_per_atom": 5.1, "centre_eV": -6.5, "lower_mark_eV": -9.9, "upper_mark_eV": -4.7}}, "shares_within_0.3_eV_of_the_valence_band_top_percent": {"C 2p": 67, "N 2p": 32, "the rest": 1}, "shares_within_0.3_eV_of_the_conduction_band_bottom_percent": {"C 2p": 77, "N 2p": 21, "the rest": 3}, "shares_of_the_highest_filled_state_percent": {"C 2p": 66, "N 2p": 33, "the rest": 1}, "shares_of_the_lowest_empty_state_percent": {"C 2p": 72, "N 2p": 26, "the rest": 2}}, "ground_state": {"method": "r²SCAN+rVV10", "program": "our DFT code", "energy_above_hull_meV_per_atom": 364, "magnetic_order": "none"}, "notes_on_the_results": {"notes": ["The remaining notes are on the crystal's structure and ground state.", "Its volume ends 8% smaller than in the measured structure from which it began. The calculation leaves out thermal and zero-point expansion."]}, "run_times": {"this_property": ["Our DFT code, r²SCAN+rVV10 single point with density of states (80 atoms, 36 k-points, 192-point k-mesh for the density of states): 6.4 min on 16 vCPUs (Intel Xeon)."]}}